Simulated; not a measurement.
{"material": "amorphous Si₅₅Al₃₀Zn₁₅ oxide", "family": "silicate glasses and oxynitrides", "design": {"base": "Si", "second": "Al", "second_percent": 30, "third": "Zn", "third_percent": 15, "fourth": null, "fourth_percent": 0, "nitrogen": 0}, "nominal_atomic_percent": {"Al": 11.11, "O": 62.96, "Si": 20.37, "Zn": 5.56}, "method": "One cell of this glass, which learned potentials quenched from the melt and DFT then relaxed. One cell's values scatter about the glass's. Springs kept the hot anions from pairing. So fast a quench leaves more disorder than a real glass has, and the composition may really crystallise or unmix. VASP then calculated the cells in r²SCAN+rVV10 at one k-point, without spin. A cell counts as relaxed if no force is over 0.15 eV/Å. A learned potential proposes how the ions follow a strain or a field, and directions in which it slides are pinned. That can leave one cell's modulus a fifth too high. The moduli are Voigt's averages, an upper bound. Neighbours are counted within 1.32 times the cation's usual distance to its three nearest anions, and their means are over the cations. The mean bond length averages each kind of bond's median. The formation energy is from the elements' crystals and molecules, whose runs had their own cutoff and k-meshes, with no correction. The electrons' responses are plain r²SCAN's. The spectrum is of independent electrons on a finer mesh, with the empty bands raised by HSE06's shift. Tauc's line is fitted where α is 30,000 to 200,000 per cm, and no gap is given where it ends well below the cells' lowest transitions. The index is at 633 nm, from ε∞ in a finite field, with that spectrum's dispersion.", "check_against_measurements": {"summary": "Against measurements on dense films and bulk glasses of oxides and oxynitrides, this method's mean error, and its root-mean-square error in a change, were: density 1% low and 5% (45 cases); Young's modulus 18% low and 21% (29 cases); index 1% high and 3% (34 cases); dielectric constant κ 3% low and 37% (76 cases); Tauc gap 13% low and 23% (31 cases, and 1 with no value). Over amorphous materials of all sorts, they were 1% high and 2% for 50 bond lengths, and 1% high and 13% for 53 coordination numbers. No formation energy or thermal conductivity was compared.", "properties": {"density": {"bar": "met", "least_change_taken_as_resolved": "12%"}, "Young's modulus": {"bar": "missed, with an error in a change of 21% (23% among films), against a bar of 11% and 64% for predicting no change", "least_change_taken_as_resolved": "26%"}, "refractive index": {"bar": "missed, with an error in a change of 4.1% among films, against a bar of 3.5% and 19% for predicting no change", "least_change_taken_as_resolved": "7%"}, "dielectric constant κ": {"bar": "missed, with an error in a change of 37% (45% among films), against a bar of 15% and 90% for predicting no change", "least_change_taken_as_resolved": "45%"}, "Tauc gap": {"bar": "missed, with an error in a change of 23%, against a bar of 9% and 39% for predicting no change", "least_change_taken_as_resolved": "26%"}, "mean bond length": {"bar": "missed, with an error in a change of 2.7% among films, against a bar of 2% and 22% for predicting no change", "least_change_taken_as_resolved": "4%"}, "mean coordination number": {"bar": "missed, with an error in a change of 13% (15% among films), against a bar of 10% and 69% for predicting no change", "least_change_taken_as_resolved": "17%"}}}, "atoms_in_the_cell": {"Al": 12, "O": 65, "Si": 21, "Zn": 5}, "density_g_per_cm3": 2.81, "youngs_modulus_gpa": 87.439, "mean_coordination": 4.026, "mean_bond_length_angstrom": 1.718, "formation_energy_ev_per_atom": -2.888, "static_dielectric_constant": 5.769, "refractive_index": 1.572, "tauc_gap_ev": 5.105, "bulk_modulus_gpa": 53.266, "shear_modulus_gpa": 35.648, "electronic_dielectric_constant": 2.437, "hse06_gap_between_levels_at_gamma_ev": 5.243, "failures": [], "structure_from_the_learned_potential": {"cubic_cell_side_angstrom": 11.081, "positions_angstrom": {"Al": [[3.702, 10.32, 5.94], [10.394, 10.016, 9.516], [4.999, 4.017, 7.568], [1.851, 10.024, 0.213], [1.193, 10.992, 8.044], [9.083, 4.246, 3.676], [10.012, 7.127, 5.251], [9.409, 1.524, 7.7], [0.308, 3.123, 7.707], [0.622, 5.351, 3.525], [8.039, 1.104, 3.194], [9.046, 2.86, 10.272]], "O": [[6.47, 4.822, 8.118], [10.555, 2.216, 6.458], [4.695, 0.354, 5.103], [4.543, 0.596, 2.428], [5.993, 7.497, 8.281], [2.873, 4.344, 10.162], [1.091, 10.17, 9.657], [7.911, 4.092, 10.702], [5.588, 10.042, 8.908], [5.313, 5.486, 3.614], [10.685, 7.709, 0.346], [8.29, 6.66, 7.362], [4.313, 7.229, 1.789], [10.765, 5.054, 0.386], [2.543, 0.465, 0.6], [9.024, 2.401, 3.961], [3.166, 8.936, 10.995], [7.464, 10.047, 10.848], [8.636, 8.065, 4.844], [0.677, 6.776, 2.545], [5.663, 8.528, 0.021], [9.912, 2.966, 8.718], [6.487, 1.7, 3.874], [8.403, 6.503, 0.463], [8.201, 4.579, 2.242], [4.277, 2.536, 8.105], [0.276, 8.126, 4.849], [7.224, 8.746, 2.662], [4.096, 2.515, 0.579], [8.095, 0.826, 1.527], [10.153, 2.554, 0.507], [3.604, 4.787, 1.658], [6.069, 5.477, 1.047], [10.179, 5.514, 4.551], [7.621, 4.529, 4.826], [5.136, 0.21, 0.005], [2.928, 0.272, 7.222], [2.677, 9.315, 4.987], [1.108, 9.336, 1.613], [7.182, 9.39, 6.868], [5.437, 3.83, 5.841], [1.563, 3.321, 1.069], [9.511, 8.671, 8.826], [4.061, 6.616, 10.29], [10.775, 4.004, 2.738], [1.422, 1.891, 3.976], [10.708, 6.944, 7.098], [7.931, 1.383, 6.761], [1.993, 4.535, 4.228], [9.868, 6.141, 9.391], [1.754, 6.501, 8.923], [8.293, 1.3, 9.952], [8.467, 10.635, 4.07], [3.857, 5.408, 7.902], [4.532, 8.966, 6.794], [0.904, 4.676, 7.275], [9.83, 8.715, 2.595], [2.075, 7.112, 6.402], [1.54, 1.909, 8.274], [1.04, 9.552, 7.01], [10.41, 0.156, 8.194], [5.955, 6.342, 6.008], [3.946, 2.657, 3.862], [9.892, 10.567, 11.062], [2.659, 2.797, 6.11]], "Si": [[4.87, 1.318, 3.824], [5.878, 10.048, 10.479], [8.495, 0.244, 0.097], [4.189, 7.826, 0.283], [8.532, 9.004, 3.53], [4.01, 0.929, 0.929], [7.609, 5.034, 0.856], [6.086, 5.043, 4.951], [3.129, 5.716, 9.363], [6.736, 6.272, 7.521], [9.987, 6.351, 10.987], [3.039, 3.718, 0.589], [9.521, 7.213, 8.253], [4.837, 5.719, 2.073], [0.111, 8.149, 1.888], [2.463, 2.995, 4.48], [1.122, 6.227, 7.448], [2.97, 1.923, 7.422], [5.909, 9.041, 7.696], [1.455, 8.654, 5.758], [11.074, 3.652, 1.163]], "Zn": [[7.24, 2.644, 5.525], [7.806, 10.769, 5.893], [10.802, 1.999, 4.59], [7.497, 8.245, 0.913], [4.043, 7.058, 6.668]]}}, "structure_relaxed_by_dft": {"cubic_cell_side_angstrom": 11.045, "positions_angstrom": {"Al": [[3.706, 10.282, 5.916], [10.357, 9.973, 9.487], [4.98, 3.989, 7.558], [1.829, 10.013, 0.218], [1.181, 10.951, 8.011], [9.055, 4.232, 3.677], [9.971, 7.107, 5.234], [9.366, 1.516, 7.692], [0.304, 3.109, 7.679], [0.62, 5.332, 3.519], [8.02, 1.105, 3.182], [9.012, 2.859, 10.237]], "O": [[6.451, 4.789, 8.107], [10.517, 2.193, 6.439], [4.69, 0.374, 5.103], [4.52, 0.577, 2.428], [5.994, 7.47, 8.285], [2.852, 4.326, 10.127], [1.087, 10.124, 9.622], [7.869, 4.073, 10.68], [5.563, 10.021, 8.869], [5.283, 5.48, 3.612], [10.684, 7.682, 0.317], [8.269, 6.614, 7.319], [4.284, 7.237, 1.803], [10.734, 5.021, 0.382], [2.531, 0.49, 0.583], [8.998, 2.395, 3.952], [3.148, 8.932, 10.966], [7.451, 10.011, 10.799], [8.593, 8.038, 4.828], [0.667, 6.744, 2.523], [5.644, 8.501, 0.012], [9.879, 2.97, 8.693], [6.474, 1.703, 3.852], [8.385, 6.49, 0.445], [8.179, 4.6, 2.25], [4.272, 2.508, 8.104], [0.267, 8.101, 4.808], [7.16, 8.717, 2.652], [4.109, 2.525, 0.602], [8.047, 0.836, 1.512], [10.112, 2.527, 0.508], [3.57, 4.799, 1.654], [6.042, 5.487, 1.047], [10.147, 5.493, 4.548], [7.6, 4.519, 4.82], [5.132, 0.223, 0.005], [2.918, 0.255, 7.197], [2.676, 9.291, 4.952], [1.089, 9.334, 1.628], [7.203, 9.344, 6.87], [5.413, 3.813, 5.831], [1.561, 3.292, 1.075], [9.468, 8.63, 8.809], [4.035, 6.602, 10.267], [10.739, 3.983, 2.74], [1.441, 1.868, 3.957], [10.677, 6.931, 7.062], [7.891, 1.368, 6.753], [1.989, 4.525, 4.226], [9.851, 6.101, 9.345], [1.739, 6.494, 8.893], [8.272, 1.297, 9.9], [8.447, 10.596, 4.041], [3.843, 5.387, 7.877], [4.544, 8.931, 6.756], [0.909, 4.658, 7.247], [9.763, 8.658, 2.552], [2.072, 7.091, 6.364], [1.527, 1.888, 8.249], [1.018, 9.524, 6.967], [10.366, 0.146, 8.171], [5.928, 6.324, 6.002], [3.95, 2.668, 3.838], [9.872, 10.54, 11.036], [2.664, 2.782, 6.096]], "Si": [[4.863, 1.319, 3.811], [5.861, 10.021, 10.437], [8.471, 0.248, 0.092], [4.166, 7.816, 0.288], [8.481, 8.968, 3.508], [4.004, 0.934, 0.928], [7.581, 5.035, 0.86], [6.062, 5.027, 4.94], [3.111, 5.701, 9.334], [6.714, 6.24, 7.511], [9.97, 6.324, 10.939], [3.03, 3.711, 0.593], [9.49, 7.178, 8.217], [4.808, 5.724, 2.075], [0.108, 8.124, 1.874], [2.468, 2.987, 4.467], [1.119, 6.211, 7.413], [2.967, 1.902, 7.408], [5.909, 9.005, 7.674], [1.447, 8.632, 5.716], [11.039, 3.621, 1.169]], "Zn": [[7.223, 2.635, 5.522], [7.804, 10.72, 5.871], [10.779, 1.97, 4.574], [7.471, 8.216, 0.904], [4.031, 7.033, 6.619]]}}, "run_times": ["melt and quench on the learned potential PET-MAD-S 1.6 (with VASP's single points, to correct its pressure), 6 runs (95 to 103 atoms): 5,088 to 7,141 s each on 4 vCPUs (AMD EPYC).", "r²SCAN+rVV10 relaxation in VASP, 6 runs (95 to 103 atoms): 635 to 1,843 s each on 16 vCPUs (AMD EPYC, Intel Xeon).", "r²SCAN response to a field in VASP, 4 runs (95 to 103 atoms): 1,319 to 2,230 s each on 16 vCPUs (AMD EPYC).", "r²SCAN+rVV10 force constants in VASP, 4 runs (95 to 103 atoms): 1,155 to 1,371 s each on 16 vCPUs (AMD EPYC).", "r²SCAN+rVV10 elastic constants in VASP, 6 runs (95 to 103 atoms): 1,579 to 2,311 s each on 16 vCPUs (AMD EPYC, Intel Xeon).", "HSE06 levels in VASP, 4 runs (95 to 103 atoms): 114 to 189 s each on 16 vCPUs (AMD EPYC, Intel Xeon).", "r²SCAN optical spectrum in VASP, 4 runs (95 to 103 atoms): 604 to 808 s each on 16 vCPUs (AMD EPYC).", "r²SCAN response to a field in VASP (again, by damped steps, as the Born charges had missed their sum rule) (102 atoms): 2,677 s on 16 vCPUs (AMD EPYC)."]}